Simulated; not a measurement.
{"formula": "PbTe", "space_group": "Cm", "property": "band gap", "method": {"name": "HSE06, without phonons or spin–orbit coupling, but for the values that name the coupling", "program": "dft", "known_error": "In our tests on 56 compounds of Tl, Pb or Bi, HSE06 without spin–orbit coupling missed the measured gap by 0.5 eV on average, and was usually too wide."}, "notes": ["HSE06's band edges were sought on its k-mesh, at points where the ground state's bands lie at or near their edges, and where its own levels pointed to a narrower gap. So a place that symmetry doesn't fix is usually taken from those bands, and is only rough.", "The change that spin–orbit coupling makes to the gap is from HSE06 made self-consistent with it.", "The gap with the coupling is the one to compare with measurement.", "In our tests on 16 gaps under 4 eV, HSE06 with the coupling was 0.2 eV narrower than measured on average, and it can be 1 eV narrower in an ionic crystal.", "Coordinates of k are in the reciprocal axes of the conventional cell.", "The remaining notes are on the crystal's structure and ground state.", "The ground state's two gaps alone don't show whether spin–orbit coupling has inverted the bands."], "values": {"band_gap_eV": 1.06, "gap_type": "indirect", "valence_top_at": "near k = (0.36, 0, −0.38)", "conduction_bottom_at": "near k = (0, 0.41, 0.49)", "least_direct_gap_eV": 1.25, "least_direct_gap_at": "near k = (1, 0.09, −0.5)", "band_gap_with_spin_orbit_eV": 0.57, "least_direct_gap_with_spin_orbit_eV": 0.71}, "measured": ["Measured on PbTe (phase not stated): band gap 0.3 eV (thermal gap from high-temperature conductivity, approximate, intrinsic conductivity slope).", "Measured on PbTe (rock salt, Fm-3m): band gap 0.31 eV (300 K).", "Measured on PbTe (rock salt, Fm-3m): band gap 0.19 eV (4 K, earlier experiment).", "Measured on PbTe (rocksalt, Fm-3m): smallest direct gap 0.32 eV (300 K).", "Measured on PbTe (rocksalt, Fm-3m): smallest direct gap 0.32 eV (300 K, direct)."], "structure": {"cell": {"a": 12.404, "b": 4.483, "c": 8.484, "beta": 116.44}, "sites": [["Pb", "2a", 0, 0, 0], ["Pb", "2a", 0.147, 0, 0.6506], ["Pb", "2a", 0.329, 0, 0.2891], ["Te", "2a", 0.4088, 0, 0.7229], ["Te", "2a", 0.5953, 0, 0.3709], ["Te", "2a", 0.7612, 0, 0.0103]], "relaxed_in": "r²SCAN+rVV10", "starting_structure": "a calculated one from the Alexandria database"}, "ground_state": {"method": "r²SCAN+rVV10", "program": "dft", "energy_above_hull_meV_per_atom": 85, "band_gap_eV": 0.84, "band_gap_with_spin_orbit_eV": 0.4, "magnetic_order": "none"}, "notes_on_the_results": {"notes": ["The remaining notes are on the crystal's structure and ground state.", "The crystal lies 85 meV per atom above another structure of this formula, a measured one (COD 9011358) in space group Fm-3m."]}, "run_times": {"this_property": ["HSE06 single point with band energies, 2 runs (6 atoms): 27 s (72 k-points, bands at 12 k-points) and 33 s (45 k-points, bands at 13 k-points) on 16 vCPUs (Intel Xeon).", "HSE06+SOC single point with band energies (6 atoms, 45 k-points, bands at 5 k-points): 2.1 min on 16 vCPUs (AMD EPYC).", "Together these used 50 vCPU-minutes."]}}